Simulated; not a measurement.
{"formula": "Pd3Pt12Zn", "space_group": "P4/mmm", "property": "magnetic ground state among collinear orders", "method": {"name": "r²SCAN", "program": "dft", "known_error": "On metals with no moment on V to Ni or in an f shell in our tests, it told rightly whether a magnet has a net moment or is an antiferromagnet in 4 of 7, gave moments to 7 of 18 that have no magnetic order, and made weak magnets' moments several times too large. Its competing phases and elements may have used any of our builds. Put on one zero, their energies agreed within 0.13 meV per atom in nine of ten, but about one magnetic run in fifty ended in another state."}, "notes": ["The moments are spins alone, and a site's is that within a sphere whose radius is about 0.4 of its atom's shortest bond.", "A label such as Pd1 counts that element's sites, in the structure's order.", "The values with spin–orbit coupling rest on a further run, with no atom moved and the spins started along c. All the others leave it out."], "caution": "Some of these results are doubtful; see the notes after them.", "structure": {"cell": {"a": 3.918, "c": 15.703}, "sites": [["Pd", "1a", 0, 0, 0], ["Pd", "2g", 0, 0, 0.2509], ["Pt", "1c", 0.5, 0.5, 0], ["Pt", "1d", 0.5, 0.5, 0.5], ["Pt", "2h", 0.5, 0.5, 0.2521], ["Pt", "4i", 0, 0.5, 0.1253], ["Pt", "4i", 0, 0.5, 0.3783], ["Zn", "1b", 0, 0, 0.5]], "relaxed_in": "r²SCAN", "starting_structure": "a calculated one from the Alexandria database"}, "values": {"magnetic_order": "ferromagnetic", "kind_of_order_is_decided_in_this_method": false, "net_moment_μB_per_formula_unit": 1.68, "magnetisation_T": 0.081, "site_moments_μB": {"Pd1": 0.27, "Pd2": 0.14, "Pt1": 0.18, "Pt3": 0.08, "Pt4": 0.17, "Pt5": 0.04}, "spin_polarisation_at_fermi_level_percent": -15, "with_spin_orbit": {"sizes_of_spin_moments_μB": {"Pd": 0.0, "Pt": 0.0}, "net_spin_moment_μB_per_formula_unit": 0.0}, "without_it_on_the_same_k_points": {"sizes_of_spin_moments_μB": {"Pd": {"from": 0.13, "to": 0.25}, "Pt": {"from": 0.02, "to": 0.15}}, "net_spin_moment_μB_per_formula_unit": 1.49}, "list_of_orders": [{"order": "parallel spins", "energy_meV_per_magnetic_atom": 0}, {"order": "spins opposed in all of the Pt4–Pt4 pairs at 11.79 Å (0.1 μB on Pt)", "energy_meV_per_magnetic_atom": 0.8}, {"order": "no moments", "energy_meV_per_magnetic_atom": 0.9}]}, "ground_state": {"method": "r²SCAN", "program": "dft", "energy_above_hull_meV_per_atom": 2}, "notes_on_the_results": {"notes": ["By their coarse meshes of k-points, the list's energies can be several meV off.", "The polarisation is averaged over about 0.1 eV, and is negative since it favours the minority spin.", "The magnetic order is undecided, since the lowest states are too close to rank with confidence. One of them has opposed spins and no net moment, and the values are for another. DFT often gives a metal weak moments that the real one lacks, so this one's may not be real.", "This is the lowest state found from 23 collinear starts. The list's distances and energies, per magnetic atom, are from rougher runs with fewer k-points, on the structure relaxed from parallel spins. With the two compared states relaxed and with the full k-points, the best other state lies 0.1 meV per magnetic atom higher. The atoms that count as magnetic here are all of the Pd and 5/12 of the Pt.", "Its states at the Fermi level have no value with spin–orbit coupling, since the ground state and the further runs with it and without it don't all have the same net moment, which may or may not be the coupling's doing.", "The moments vanish in a run with spin–orbit coupling, so the magnetic order that is given may exist only without it."]}}